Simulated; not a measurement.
{"formula": "RbTlF2", "space_group": "Pmc2_1", "property": "band gap", "method": {"name": "HSE06, without phonons or spin–orbit coupling, but for the values that name the coupling", "program": "dft", "known_error": "In our tests on ten halides of Tl or Pb, HSE06 without spin–orbit coupling missed the measured gap by 0.3 eV on average, either way."}, "notes": ["The change that spin–orbit coupling makes to the gap is from HSE06 made self-consistent with it.", "In our tests on five halides of Tl or Pb, HSE06's gap with the coupling was 0.4 to 1.0 eV narrower than the measured one.", "Coordinates of k are in the reciprocal axes of the conventional cell."], "structure": {"cell": {"a": 3.913, "b": 3.917, "c": 11.524}, "sites": [["Rb", "2a", 0, 0.0027, 0], ["Tl", "2b", 0.5, 0.4978, 0.2458], ["F", "2a", 0, 0.0274, 0.7578], ["F", "2b", 0.5, 0.4971, 0.4557]], "relaxed_in": "r²SCAN", "starting_structure": "a calculated one from the Alexandria database"}, "values": {"band_gap_eV": 3.96, "gap_type": "direct", "valence_top_at": "zone-boundary point k = (0, 0.5, 0)", "conduction_bottom_at": "zone-boundary point k = (0, 0.5, 0)", "least_direct_gap_eV": 3.96, "band_gap_with_spin_orbit_eV": 3.78, "least_direct_gap_with_spin_orbit_eV": 3.78}, "ground_state": {"method": "r²SCAN", "program": "dft", "energy_above_hull_meV_per_atom": 17, "band_gap_eV": 3.33, "band_gap_with_spin_orbit_eV": 3.15, "magnetic_order": "none"}, "notes_on_the_results": {"notes": ["The valence bands are as high at the zone-boundary point k = (0.5, 0, 0), to within 0.01 eV."]}, "run_times": {"this_property": ["HSE06 single point with band energies, 2 runs (8 atoms): 6 s (36 k-points, bands at 2 k-points) and 6 s (18 k-points, bands at 4 k-points) on 16 vCPUs (AMD EPYC).", "HSE06+SOC single point with band energies (8 atoms, 18 k-points, bands at 4 k-points): 37 s on 16 vCPUs (AMD EPYC).", "Together these used 13 vCPU-minutes."]}}